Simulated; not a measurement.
{"formula": "CaY2Se4", "space_group": "Cmcm", "property": "Bader charges", "method": {"name": "r²SCAN+rVV10, with Bader's analysis of the density", "program": "our DFT code", "known_error": "In our tests on over 100 crystals, our DFT code's and VASP's mean charges of an element differed by 0.01 e in the median, and by about 0.3 e at most, in perchlorates, where our DFT code's match a calculation with all the electrons."}, "notes": ["A Bader charge is not an oxidation state: in a salt it's usually smaller, and in an alloy it also counts how the atoms share the space.", "Our own script averages the atoms' charges, and gives any maximum of the density on a bond between two like atoms of a non-metal or metalloid to those atoms.", "The remaining notes are on the crystal's structure and ground state.", "The gap in r²SCAN+rVV10 is typically 20 to 30% too narrow, by our tests."], "caution": "The crystal's structure or ground state is in some doubt; see the notes after the results.", "values": {"mean_charges_e": {"Ca": 1.53, "Y": 1.97, "Se": -1.37}, "mean_basin_volumes_Å3": {"Ca": 14.6, "Y": 15.0, "Se": 35.4}}, "structure": {"cell": {"a": 4.039, "b": 13.341, "c": 13.838}, "sites": [["Ca", "4c", 0, 0.1137, 0.25], ["Y", "8f", 0, 0.3657, 0.0709], ["Se", "4a", 0, 0, 0], ["Se", "4c", 0, 0.4595, 0.25], ["Se", "8f", 0, 0.2743, 0.619]], "relaxed_in": "r²SCAN+rVV10", "starting_structure": "a calculated one from the Alexandria database"}, "ground_state": {"method": "r²SCAN+rVV10", "program": "our DFT code", "energy_above_hull_meV_per_atom": 16, "magnetic_order": "none"}, "notes_on_the_results": {"notes": ["The remaining notes are on the crystal's structure and ground state.", "The crystal lies 16 meV per atom above another structure of this formula, one built by analogy with a form of CaY₂S₄, in space group Pnma."]}, "run_times": {"this_property": ["Our DFT code, r²SCAN+rVV10 single point with Bader charges (14 atoms, 96 k-points): 57 s on 4 vCPUs (Intel Xeon)."]}}